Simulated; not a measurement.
{"material": "amorphous Ni₆₆Hf₂₈Si₆", "nominal_atomic_percent": {"Hf": 28.0, "Ni": 66.0, "Si": 6.0}, "how_its_cells_were_made": "The learned potential PET-MAD-S 1.6 cooled 6 melts of about 100 atoms (starting temperature 2200 to 2600 K) at 24 to 29 K/ps, with its pressure corrected to DFT's, to 45% of their starting temperature, and then to 300 K in a few ps. VASP, in r²SCAN at one k-point, without spin, then relaxed each glass's atoms and volume at 0 K. So fast a quench leaves more disorder than a real glass has, and the composition may really crystallise or unmix.", "cells": 6, "density": {"method": "The volume that VASP's r²SCAN gave after the learned potential's quench.", "known_error": "Against 31 measured amorphous metals it was 3% high on average, and its root-mean-square error in a change was 9%.", "g_per_cm3": 11.2}, "resistivity": {"method": "Calculated by the Kubo–Greenwood formula, in r²SCAN without spin, by our plane-wave PAW DFT code, at 500 eV on a shifted 3×3×3 mesh. The formula's delta function is broadened to a half-width of 0.1 eV at 1/e of its height. The cells' conductivities are averaged over the axes and then over the cells. The structure is VASP's relaxed one, with no thermal motion, so the temperature enters only by the Fermi function. Spin–orbit coupling, localisation beyond the cell, and a real sample's impurities, voids and surfaces are left out.", "known_error": "It narrowly missed our bar on 93 measured amorphous metals with under 40% of Mn, Fe and Co. It was about 10% low on average, and the root-mean-square error of the logarithm was 26% (32% among films), against 53% for one constant. By a split made afterwards, the 71 that are based on transition metals give 21% against 28%, with 83% of clearly different pairs in the right order, where our bar is 85%. All ten that measure over 300 µΩ cm came out at 0.4 to 0.7 of that. Only one of the 93 held nitrogen, and none was a boride or phosphide of an early transition metal.", "numerical_tests": "In tests on other cells, a 4×4×4 mesh moved seven resistivities by −2 to +7%. In PBEsol, 200 atoms moved three glasses' by about 1%, and raised a better conductor's by 19%. Our own sum on VASP's matrix elements agreed within 3% in three cells, in r²SCAN and PBEsol.", "at_300_k_microohm_cm": 167.0, "its_standard_error_over_the_cells": 4.0, "by_cell_microohm_cm": {"1": 167.0, "2": 180.0, "3": 170.0, "4": 158.0, "5": 176.0, "6": 157.0}, "at_other_broadenings_microohm_cm": {"0.05 eV": 178.0, "0.2 eV": 162.0, "0.4 eV": 163.0}, "notes_on_the_results": {"cautions": ["Among the checked alloys that were calculated at 100 to 200 µΩ cm, one constant did as well as this method (22%), so a small difference from another such alloy may not be real."]}}, "thermal_conductivity": {"method": "The electrons' part is from the same Kubo–Greenwood sums, in r²SCAN without spin, by our plane-wave PAW DFT code. The vibrations' part is by the harmonic theory of Allen and Feldman, in r²SCAN without spin, by our plane-wave PAW DFT code. That relaxed the atoms of cells 1 and 2 again, and found the force constants by perturbation theory, at 500 eV and Γ with the levels smeared by 0.2 eV. They were interpolated to 4×4×4 wavevectors, and the theory's delta function was given a standard deviation of 0.54 to 0.55 meV. The structure is frozen at every temperature. Anharmonicity and the long free paths of sound waves are left out.", "known_error": "It failed our check on 17 totals from laboratories, with a root-mean-square error of the logarithm of 44%, against 42% for a guess from one resistivity for all. Without one paper's three Fe–Sn films, whose values are indirect, those are 27 and 39%. By a split made afterwards, the seven non-magnetic ones, all bulk glasses of Zr or Pd, give 9 and 15%, but are too few to judge by. The electrons' part has the resistivity's error. In five non-magnetic glasses the vibrations' part was 0.4 to 0.8 of what the measured total leaves after the Wiedemann–Franz law. Only room temperature was compared.", "total_at_300_k_w_per_m_k": 5.03, "electrons_part_at_300_k_w_per_m_k": 4.5, "their_lorenz_number_v2_per_k2": 2.51e-08, "vibrations_part_at_300_k_w_per_m_k": 0.53, "total_by_temperature_w_per_m_k": {"100 K": 1.88, "150 K": 2.68, "200 K": 3.47, "250 K": 4.25, "300 K": 5.03, "400 K": 6.61, "500 K": 8.18, "600 K": 9.72}}, "thermopower": {"method": "The same Kubo–Greenwood sums, in r²SCAN without spin, by our plane-wave PAW DFT code.", "known_error": "It isn't converged in the mesh or the broadening, and halving or doubling that flipped its sign in about a third of 270 alloys. In three papers' nine glasses, eight of them based on Ca or Ga, its sign was right, and its root-mean-square error was 4 µV/K, against 6 for guessing zero. It didn't follow their changes with composition.", "at_300_k_microvolt_per_k": 1.8, "its_standard_error_over_the_cells": 1.0, "at_other_broadenings_microvolt_per_k": {"0.05 eV": 3.1, "0.2 eV": 1.3}}, "density_of_states": {"method": "Our sums over the same levels, in r²SCAN without spin, by our plane-wave PAW DFT code, each broadened by exp(−x²/s²) with s = 0.15 eV, and counting both spins.", "known_error": "It wasn't checked against measurements. A measured Sommerfeld coefficient is larger than the bare one, by the electrons' coupling to vibrations and spins.", "at_the_fermi_level_per_ev_and_atom": 0.63, "bare_sommerfeld_coefficient_mj_per_k2_and_mole_of_atoms": 1.5, "by_depth_below_the_fermi_level_per_ev_and_atom": {"0.5 eV": 0.94, "1 eV": 1.79, "1.5 eV": 2.15, "2 eV": 2.07, "2.5 eV": 2.14, "3 eV": 2.0, "3.5 eV": 1.32, "4 eV": 1.02, "4.5 eV": 0.61, "5 eV": 0.38, "5.5 eV": 0.28, "6 eV": 0.21, "6.5 eV": 0.18, "7 eV": 0.13, "7.5 eV": 0.09, "8 eV": 0.07}}, "thermodynamics": {"method": "Our harmonic sums over the modes of cells 1 and 2, in r²SCAN without spin, by our plane-wave PAW DFT code, at constant volume and with no part for electrons or spins.", "known_error": "They weren't checked against measurements. They leave out anharmonicity, expansion, the glass transition and the configurational entropy.", "heat_capacity_j_per_g_k": {"100 K": 0.171, "150 K": 0.217, "200 K": 0.239, "250 K": 0.251, "300 K": 0.258, "400 K": 0.265, "500 K": 0.269, "600 K": 0.271}, "vibrational_entropy_at_300_k_j_per_k_and_mole_of_atoms": 33.8, "zero_point_energy_mev_per_atom": 32.1}, "run_times": ["r²SCAN ground state and Kubo–Greenwood sums in our DFT code, 6 runs (100 atoms): 350 to 394 s each on 16 vCPUs (AMD EPYC).", "r²SCAN relaxation, perturbation theory and Allen–Feldman sums in our DFT code, 2 runs (100 atoms): 1,040 to 1,078 s each on 16 vCPUs (AMD EPYC)."]}